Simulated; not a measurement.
{"formula": "FrLuSe2", "space_group": "R-3m", "property": "spin–orbit splittings at the band edges", "method": {"name": "r²SCAN with spin–orbit coupling", "program": "dft", "known_error": "In our tests on 11 semiconductors with no atom heavier than tellurium, r²SCAN's split-off energies were typically 5% under the measured ones (in Carrier and Wei, arXiv:cond-mat/0403409), while its gaps are usually too narrow, and its spin splittings have had only one test against measurement (Sakano et al., arXiv:1205.3005)."}, "notes": ["The bands, and so the gap, were made self-consistent with spin–orbit coupling, with no atom moved.", "The crystal has an inversion, which with time reversal keeps every level twofold, so no band's spins are split.", "Coordinates of k are in the reciprocal axes of the conventional cell.", "The remaining notes are on the crystal's structure and ground state.", "Nearly all the compounds of Fr from which the hull is built are copies of like elements' compounds, so a missing competing phase is likelier than usual.", "The gap in r²SCAN+rVV10 is typically 20 to 30% too narrow, by our tests.", "With spin–orbit coupling a gap in r²SCAN+rVV10 is usually too narrow, so it needn't be nearer the real one than the gap without."], "values": {"r²SCAN_gap_without_the_coupling_eV": 2.11, "r²SCAN_gap_with_the_coupling_eV": 1.96, "valence_top_at": "Γ", "conduction_bottom_at": "zone-boundary point k = (0, 0.5, 1)", "valence_split_off_energy_eV": 0.48, "valence_spin_splitting_meV": 0, "valence_spin_splitting_coefficient_α_eV_Å": 0, "conduction_spin_splitting_meV": 0, "conduction_spin_splitting_coefficient_α_eV_Å": 0}, "structure": {"cell": {"a": 4.141, "c": 25.354}, "sites": [["Fr", "3a", 0, 0, 0], ["Lu", "3b", 0, 0, 0.5], ["Se", "6c", 0, 0, 0.2265]], "relaxed_in": "r²SCAN+rVV10", "starting_structure": "a guess, made by putting other elements into another crystal's structure, with its cell estimated from like compounds, by learned potentials and a fit to DFT's volumes"}, "ground_state": {"method": "r²SCAN+rVV10", "program": "dft", "energy_above_hull_meV_per_atom": 0, "magnetic_order": "none"}, "notes_on_the_results": {"notes": ["Without the coupling, the valence edge at Γ has three levels within 106 meV. With it, the second pair of levels there lies 47 meV lower than the first, and the third 509 meV lower. That fits one threefold level which the crystal field has split, with a split-off energy of 477 meV, though the levels' orbitals weren't examined.", "Without the coupling, the conduction edge isn't a threefold level that lies clear of the other bands, so it gets no split-off energy."]}, "run_times": {"this_property": ["r²SCAN single point, 2 runs (4 atoms): 11 s (100 k-points) and 16 s (392 k-points) on 4 vCPUs (Intel Xeon).", "r²SCAN single point with band energies, 2 runs (4 atoms, 100 k-points): 10 s (bands at 8 k-points) and 12 s (bands at 50 k-points) on 4 vCPUs (Intel Xeon).", "r²SCAN+SOC single point with band energies (4 atoms, 100 k-points, with a search for the band edges over many further k-points): 33 s on 16 vCPUs (Intel Xeon).", "Together these used 12 vCPU-minutes."]}}